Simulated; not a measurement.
{"formula": "MnCo3", "space_group": "I4/mmm", "property": "electric field gradients and quadrupole couplings", "method": {"name": "r²SCAN", "program": "dft", "known_error": "In our tests on 74 crystals, none a known magnet or with a U, 83 quadrupole couplings lay typically 10% from the measured ones, but small ones can be far off, and in four salts with nearly degenerate d orbitals Fe's Mössbauer splittings were mostly 1.6 to 3 times too large."}, "notes": ["The gradients are for atoms at rest. Vzz is the tensor's principal value of largest size. A coupling is the size of eQVzz/h, for the isotope's tabulated quadrupole moment Q (Stone, IAEA, INDC(NDS)-0833, 2021). A site's number counts its element's sites in the structure's order.", "The gradients are those of the magnetic state, whose order, uneven filling of the orbitals or slight distortion can give a site a gradient or an asymmetry that the structure's symmetry forbids. Where it makes a site's atoms differ, the largest is given. An NQR line leaves out the hyperfine field of that order, which would split it.", "The remaining notes are on the crystal's structure and ground state.", "r²SCAN puts the magnetic metals Cr, Fe and Co too low in energy beside many of their compounds, so one that has been made can seem unstable, most of all where that element is among its competing phases.", "r²SCAN can give a metal moments that are too large, or that the real one lacks, and can choose the wrong order."], "caution": "Some of these results are doubtful; see the notes after them.", "structure": {"cell": {"a": 4.019, "c": 11.407}, "sites": [["Mn", "4e", 0, 0, 0.1256], ["Co", "4c", 0, 0.5, 0], ["Co", "4d", 0, 0.5, 0.25], ["Co", "4e", 0, 0, 0.3763]], "relaxed_in": "r²SCAN", "starting_structure": "a calculated one from the Alexandria database"}, "values": {"sites": {"Mn": {"Vzz_1e21_V_per_m2": -0.6, "asymmetry": 0.0, "isotope": "55Mn", "quadrupole_coupling_size_MHz": 4.82, "highest_NQR_line_MHz": 1.44}, "Co1": {"Vzz_1e21_V_per_m2": -2.46, "asymmetry": 0.97, "isotope": "59Co", "quadrupole_coupling_size_MHz": 25.0, "highest_NQR_line_MHz": 4.81}, "Co2": {"Vzz_1e21_V_per_m2": 0.48, "asymmetry": 0.0, "Vzz_axis": "along c", "isotope": "59Co", "quadrupole_coupling_size_MHz": 4.84, "highest_NQR_line_MHz": 1.04}, "Co3": {"Vzz_1e21_V_per_m2": 1.06, "asymmetry": 0.0, "Vzz_axis": "along c", "isotope": "59Co", "quadrupole_coupling_size_MHz": 10.7, "highest_NQR_line_MHz": 2.3}}}, "ground_state": {"method": "r²SCAN", "program": "dft", "energy_above_hull_meV_per_atom": 7, "magnetic_order": "ferromagnetic"}, "notes_on_the_results": {"notes": ["By Löwdin's projections, Co1's d orbitals hold 7.77 electrons, and dxy + dx²−y² − (dxz + dyz)/2 − dz² is −0.12, with z along the axis of Vzz; Co2's d orbitals hold 7.77 electrons, and dxy + dx²−y² − (dxz + dyz)/2 − dz² is +0.01, with z along the axis of Vzz; Co3's d orbitals hold 7.66 electrons, and dxy + dx²−y² − (dxz + dyz)/2 − dz² is +0.01, with z along the axis of Vzz. These counts move charge from anions to cations, so they compare only between sites with like neighbours, and to about 0.03 electron. A positive imbalance makes Vzz more positive, but uneven p orbitals, which aren't counted, often outweigh it.", "At Mn, a coarser mesh of k-points may change the gradient by up to a quarter, or by 0.04 × 10²¹ V/m² where it is small.", "Where the asymmetry is near 1, Vzz's sign and axis say little.", "The remaining notes are on the crystal's structure and ground state.", "The crystal's relaxation moved far from the starting structure."]}, "run_times": {"this_property": ["r²SCAN single point with electric field gradients, 2 runs (8 atoms, spin-polarised): 46 s (2,048 k-points) and 84 s (4,000 k-points) on 16 vCPUs (AMD EPYC).", "r²SCAN single point (8 atoms, 864 k-points, spin-polarised): 76 s on 4 vCPUs (AMD EPYC).", "Together these used 40 vCPU-minutes."]}}